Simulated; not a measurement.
{"formula": "FeTiTaO6", "space_group": "P4_2nm", "property": "dielectric response", "method": {"name": "r²SCAN+U (U = 2.5 eV on Fe and 1.4 eV on Ti) finite displacements for the vibrations and the Born charges, by forces and Berry phases, and HSE06 perturbation theory for the electronic permittivity, at 0 K, in its magnetic order and averaged over that order's domains", "program": "dft", "known_error": "In our tests of this method on magnetic insulators in which HSE06 gave a value, most of them with a U, the electronic permittivity was typically 5% from the measured one (12 crystals, whose mean errors reached 10%), and the static one typically 7% (15, many measured at room temperature, whose mean errors reached 21%)."}, "notes": ["Perturbation theory here doesn't take r²SCAN with spin, so the electronic permittivity is HSE06's, on the same structure.", "The indices and the reflectance, at normal incidence, hold well below the gap and above the vibrations, and the polarisability is by Clausius and Mossotti's relation. A single permittivity is a mean over directions, and the single index and the reflectance follow from the mean electronic permittivity. The principal indices are listed lowest first, and the birefringence is their spread.", "Tensors have x along a and y in the plane of a and b, and a Born tensor is that of the atom at its site's listed position, with a row for each direction of the field. An element's sites are numbered in the structure's order.", "The listed frequencies are harmonic, at Γ and transverse, with each degenerate set given once. Stability away from Γ wasn't calculated.", "The static permittivity is for a cell that keeps its shape, so it leaves out any part from a piezoelectric strain.", "The values leave out spin–orbit coupling.", "The remaining notes are on the crystal's structure and ground state.", "In our tests on oxides, the gap in r²SCAN with a U missed measured ones by 0.5 eV on average, and was about as often too wide as too narrow.", "r²SCAN+U can choose the wrong magnetic order, or give one to a crystal that really has none."], "structure": {"cell": {"a": 4.654, "c": 9.057}, "sites": [["Fe", "2a", 0, 0, 0], ["Ti", "2a", 0, 0, 0.3319], ["Ta", "2a", 0, 0, 0.6661], ["O", "4c", 0.1928, 0.1928, 0.4977], ["O", "4c", 0.1971, 0.1971, 0.1698], ["O", "4c", 0.2004, 0.2004, 0.8282]], "relaxed_in": "r²SCAN+U (U = 2.5 eV on Fe and 1.4 eV on Ti)", "starting_structure": "a calculated one from the Materials Project"}, "values": {"static_permittivity": 56.9, "electronic_permittivity": 5.55, "ionic_permittivity": 51.4, "refractive_index": 2.36, "principal_refractive_indices": [2.307, 2.307, 2.449], "birefringence": 0.142, "reflectance_below_the_gap": 0.163, "electronic_polarisability_Å3_per_formula_unit": 14.1, "static_permittivity_tensor": [[55.6, 0, 0], [0, 55.6, 0], [0, 0, 59.4]], "electronic_permittivity_tensor": [[5.32, 0, 0], [0, 5.32, 0], [0, 0, 6.0]], "born_charges_e": [{"site": "Fe", "mean": 4.27, "tensor": [[4.04, -0.62, 0], [-0.62, 4.04, 0], [0, 0, 4.72]]}, {"site": "Ti", "mean": 6.32, "tensor": [[6.01, -0.91, 0], [-0.91, 6.01, 0], [0, 0, 6.93]]}, {"site": "Ta", "mean": 7.53, "tensor": [[7.16, -0.96, 0], [-0.96, 7.16, 0], [0, 0, 8.26]]}, {"site": "O1", "mean": -2.94, "tensor": [[-2.5, -1.2, 0.1], [-1.2, -2.5, 0.1], [0.06, 0.06, -3.82]]}, {"site": "O2", "mean": -3.06, "tensor": [[-3.11, -1.76, 0.37], [-1.76, -3.11, 0.37], [0.34, 0.34, -2.98]]}, {"site": "O3", "mean": -3.05, "tensor": [[-3.0, -1.67, -0.52], [-1.67, -3.0, -0.52], [-0.45, -0.45, -3.16]]}], "infrared_active_frequencies_cm-1": [40, 131, 189, 226, 230, 256, 281, 290, 308, 322, 362, 397, 404, 438, 487, 492, 498, 524, 563, 626, 686, 808], "permittivity_that_each_adds": [0.06, 0.01, 25.8, 3.63, 16.5, 0.34, 1.06, 0.98, 0.0, 0.08, 0.24, 0.01, 0.28, 0.18, 0.0, 0.01, 2.08, 0.03, 0.0, 0.0, 0.02, 0.01], "other_optical_frequencies_cm-1": [117, 142, 218, 225, 260, 348, 352, 386, 417, 429, 537, 611, 683, 703, 841], "highest_polar_longitudinal_frequency_cm-1": 816}, "ground_state": {"method": "r²SCAN+U", "program": "dft", "energy_above_hull_meV_per_atom": 14, "magnetic_order": "antiferromagnetic"}, "notes_on_the_results": {"notes": ["Of the 51.4 that the ions add to the mean permittivity, 25.8 comes from the vibration at 189 cm⁻¹ (kinetic energy 71% O and 27% Ta) and 16.5 from that at 230 cm⁻¹ (74% O and 21% Ta). The polar vibrations' mean frequency, weighted by what each adds and taken over inverse squares, is 211 cm⁻¹.", "The lowest optical vibration's kinetic energy is 76% Ta and 22% Ti, and the highest one's 97% O.", "For comparison, the crystal was relaxed again and calculated wholly in PBEsol, with a U of 3.5 eV on Fe. Its volume there is 0.6% smaller. Its gap on the k-mesh is then 1.85 eV. That gives a mean electronic permittivity of 7.21 and a static one of 71.1, with the lowest vibration at 31 cm⁻¹. That relaxation, and any run in PBEsol with phonons or Berry phases, count in this record's times, but not in its values."]}, "run_times": {"this_property": ["r²SCAN+U finite-difference Γ-point phonons with their ground state (36 atoms, 54 k-points, spin-polarised): 61 min on 16 vCPUs (Intel Xeon).", "r²SCAN+U single point with Berry-phase polarisation, 55 runs (36 atoms, 112 k-points, spin-polarised): 42 s to 2.5 min each on 16 vCPUs, summing to 80 min.", "HSE06 single point (36 atoms, 12 k-points, spin-polarised): 52 s on 16 vCPUs (AMD EPYC).", "HSE06 DFPT permittivity and Born charges with their ground state (36 atoms, 12 k-points, further k-points of its own for the field's response, spin-polarised): 9.7 min on 32 vCPUs (Intel Xeon).", "PBEsol+U single point, 2 runs (36 atoms, spin-polarised): 58 s (24 k-points) and 2.8 min (96 k-points) on 4 vCPUs (Intel Xeon).", "PBEsol+U relaxation (36 atoms, 24 k-points, spin-polarised, 5 steps): 62 s on 4 vCPUs (Intel Xeon Platinum 8375C).", "PBEsol+U single point with band energies, 3 runs (36 atoms, 96 k-points, spin-polarised): from 68 s (bands at 15 k-points) to 5.9 min (bands at 66 k-points) on 4 vCPUs, summing to 8.5 min.", "PBEsol+U DFPT Γ-point phonons, permittivity and Born charges with their ground state (36 atoms, 54 k-points, further k-points of its own for the field's response, spin-polarised): 9.0 min on 16 vCPUs (Intel Xeon).", "Together these used 46 vCPU-hours."]}}